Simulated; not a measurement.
{"formula": "C6H8Cl2CuN2", "space_group": "C2/m", "property": "electric field gradients and quadrupole couplings", "method": {"name": "r²SCAN+rVV10", "program": "dft", "known_error": "In our tests on 74 crystals, none a known magnet or with a U, 83 quadrupole couplings lay typically 10% from the measured ones, but small ones can be far off, and in four salts with nearly degenerate d orbitals Fe's Mössbauer splittings were mostly 1.6 to 3 times too large."}, "notes": ["The gradients are for atoms at rest. Vzz is the tensor's principal value of largest size. A coupling is the size of eQVzz/h, for the isotope's tabulated quadrupole moment Q (Stone, IAEA, INDC(NDS)-0833, 2021). A site's number counts its element's sites in the structure's order.", "The gradients are those of the magnetic state, whose order, uneven filling of the orbitals or slight distortion can give a site a gradient or an asymmetry that the structure's symmetry forbids. Where it makes a site's atoms differ, the largest is given. An NQR line leaves out the hyperfine field of that order, which would split it.", "Our tests had no ²H, and no ¹⁴N in a molecule. Where water or a CH₃, NH₃ or NH₄ group turns, a measured coupling is an average, and can be far smaller.", "The remaining notes are on the crystal's structure and ground state.", "r²SCAN binds monovalent Cu in halides too weakly against divalent Cu and the metal, by 0.3 to 0.5 eV for each Cu atom in our tests against measurement. So it makes the real CuCl, CuBr and CuI unstable, and halides with less Cu too stable.", "Without a U, the gap in r²SCAN+rVV10 of a compound with moments on an open d shell can be several times too narrow.", "r²SCAN+rVV10 can choose the wrong magnetic order, or give one to a crystal that really has none."], "caution": "Some of these results are doubtful; see the notes after them.", "values": {"sites": {"N": {"Vzz_1e21_V_per_m2": -6.16, "asymmetry": 0.37, "isotope": "14N", "quadrupole_coupling_size_MHz": 3.04, "highest_NQR_line_MHz": 2.57}, "H1": {"Vzz_1e21_V_per_m2": 2.87, "asymmetry": 0.04, "isotope": "2H", "quadrupole_coupling_size_MHz": 0.199, "highest_NQR_line_MHz": 0.151}, "H2": {"Vzz_1e21_V_per_m2": 2.84, "asymmetry": 0.04, "isotope": "2H", "quadrupole_coupling_size_MHz": 0.196, "highest_NQR_line_MHz": 0.149}, "H3": {"Vzz_1e21_V_per_m2": 2.73, "asymmetry": 0.06, "isotope": "2H", "quadrupole_coupling_size_MHz": 0.189, "highest_NQR_line_MHz": 0.144}, "H4": {"Vzz_1e21_V_per_m2": 2.72, "asymmetry": 0.03, "isotope": "2H", "quadrupole_coupling_size_MHz": 0.188, "highest_NQR_line_MHz": 0.142}, "Cu": {"Vzz_1e21_V_per_m2": -10.4, "asymmetry": 0.32, "Vzz_axis": "at 87° to its shortest bond (to N)", "isotope": "63Cu", "quadrupole_coupling_size_MHz": 55.1, "highest_NQR_line_MHz": 28.0}, "C1": {"Vzz_1e21_V_per_m2": 2.67, "asymmetry": 0.85}, "C2": {"Vzz_1e21_V_per_m2": 1.15, "asymmetry": 0.05}, "C3": {"Vzz_1e21_V_per_m2": -3.1, "asymmetry": 0.97}, "Cl1": {"Vzz_1e21_V_per_m2": 14.4, "asymmetry": 0.23, "isotope": "35Cl", "quadrupole_coupling_size_MHz": 28.4, "highest_NQR_line_MHz": 14.3}, "Cl2": {"Vzz_1e21_V_per_m2": 11.0, "asymmetry": 0.67, "isotope": "35Cl", "quadrupole_coupling_size_MHz": 21.6, "highest_NQR_line_MHz": 11.6}}}, "structure": {"cell": {"a": 12.538, "b": 6.845, "c": 9.427, "beta": 105.69}, "sites": [["N", "8j", 0.0409, 0.2014, 0.3242], ["H", "8j", 0.0647, 0.3584, 0.919], ["H", "8j", 0.1199, 0.1441, 1.0138], ["H", "8j", 0.1662, 0.1813, 0.5196], ["H", "8j", 0.1804, 0.2439, 0.8814], ["Cu", "4i", 0.4574, 0, 0.6646], ["C", "8j", 0.027, 0.1031, 0.7875], ["C", "8j", 0.1019, 0.2178, 0.9077], ["C", "8j", 0.1108, 0.1007, 0.4312], ["Cl", "4i", 0.3134, 0, 0.7646], ["Cl", "4i", 0.3688, 0, 0.3742]], "relaxed_in": "r²SCAN+rVV10", "starting_structure": "a measured one from the Crystallography Open Database"}, "ground_state": {"method": "r²SCAN+rVV10", "program": "dft", "energy_above_hull_meV_per_atom": 241, "magnetic_order": "antiferromagnetic"}, "notes_on_the_results": {"notes": ["By Löwdin's projections, Cu's d orbitals hold 9.39 electrons, and dxy + dx²−y² − (dxz + dyz)/2 − dz² is −0.52, with z along the axis of Vzz. These counts move charge from anions to cations, so they compare only between sites with like neighbours, and to about 0.03 electron. A positive imbalance makes Vzz more positive, but uneven p orbitals, which aren't counted, often outweigh it.", "Where the asymmetry is near 1, Vzz's sign and axis say little."]}, "run_times": {"this_property": ["r²SCAN+rVV10 single point with electric field gradients (76 atoms, 64 k-points, spin-polarised): 3.1 min on 16 vCPUs (AMD EPYC).", "r²SCAN+rVV10 single point (76 atoms, 64 k-points, spin-polarised): 3.9 min on 16 vCPUs (AMD EPYC).", "Together these used 1.9 vCPU-hours."]}}